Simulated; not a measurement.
{"formula": "MgHg2CdS4", "space_group": "I-42m", "property": "Seebeck coefficient against doping and temperature", "of": {"carriers": "electrons"}, "method": {"name": "Boltzmann equation at a constant relaxation time, on r²SCAN's bands with spin–orbit coupling and without rVV10", "program": "The DFT code and BoltzTraP2 26.3.1"}, "notes": ["BoltzTraP2 interpolated the bands from 161 k-points that symmetry leaves distinct, and misses further points near the edges by about 1 meV.", "Each mass is that of one parabolic band with as many electrons and the same conductivity or Seebeck coefficient.", "The values without an axis are for grains of all orientations side by side.", "While one sign of carrier conducts, the coefficient depends on how the relaxation time changes with energy, and not on its length. The second set of values has scattering in proportion to the density of states, which in doped crystals missed measurements by more, nearly always falling short, and sometimes had the wrong sign.", "The highest power factor is sought among the dopings of 10¹⁷ to 10²¹ per cm³ that give the coefficient the carriers' own sign, and leave the Fermi level within 0.5 eV of the gap.", "Doping only moves the Fermi level in the static crystal's bands, which is crude at 10²¹ per cm³. Phonon drag and polarons are left out, and whether the crystal can be so doped or so heated isn't calculated.", "The remaining notes are on the crystal's structure and ground state.", "Without spin–orbit coupling, a narrow gap in r²SCAN+rVV10 of a compound of Sb, Te, Hg or Tl can be too wide as well as too narrow."], "caution": "Some of these results are doubtful; see the notes after them.", "values": {"net_doping_per_cm3": [1e+18, 1e+19, 1e+20, 1e+21], "seebeck_coefficient_microvolt_per_K": {"300 K": [-252, -94, -26, null], "600 K": [-344, -163, -53, null], "900 K": [-401, -214, -78, null]}, "seebeck_coefficient_with_scattering_by_density_of_states_microvolt_per_K": {"300 K": [-200, -56, -7, null], "600 K": [-285, -110, -16, null], "900 K": [-338, -152, -28, null]}, "seebeck_coefficient_by_axis_microvolt_per_K": {"a": {"300 K": [-251, -93, -26, null], "600 K": [-343, -162, -52, null], "900 K": [-400, -213, -78, null]}, "c": {"300 K": [-252, -94, -27, null], "600 K": [-344, -164, -54, null], "900 K": [-402, -215, -80, null]}}, "conductivity_over_relaxation_time_1e18_per_ohm_m_s": {"300 K": [0.18, 1.6, 11, null], "600 K": [0.16, 1.5, 11, null], "900 K": [0.15, 1.4, 11, null]}, "conductivity_over_relaxation_time_by_axis_1e18_per_ohm_m_s": {"a": {"300 K": [0.18, 1.7, 12, null], "600 K": [0.17, 1.6, 11, null], "900 K": [0.15, 1.4, 11, null]}, "c": {"300 K": [0.17, 1.5, 11, null], "600 K": [0.15, 1.4, 11, null], "900 K": [0.14, 1.3, 10, null]}}, "undoped_seebeck_coefficient_microvolt_per_K": {"600 K": -687, "900 K": -432}, "undoped_seebeck_coefficient_with_scattering_by_density_of_states_microvolt_per_K": {"600 K": -941, "900 K": -616}, "undoped_seebeck_coefficient_by_axis_microvolt_per_K": {"a": {"600 K": -686, "900 K": -430}, "c": {"600 K": -691, "900 K": -438}}, "undoped_conductivity_over_relaxation_time_1e18_per_ohm_m_s": {"600 K": 8.2e-05, "900 K": 0.0064}, "undoped_conductivity_over_relaxation_time_by_axis_1e18_per_ohm_m_s": {"a": {"600 K": 8.4e-05, "900 K": 0.0066}, "c": {"600 K": 7.7e-05, "900 K": 0.0061}}, "undoped_carriers_of_each_sign_per_cm3": {"600 K": 440000000000000.0, "900 K": 3.7e+16}, "fermi_level_above_the_conduction_band_bottom_eV": {"300 K": [0.0, 0.1, 0.4, null], "600 K": [-0.07, 0.08, 0.4, null], "900 K": [-0.17, 0.04, 0.38, null]}, "conductivity_mass_in_electron_masses": {"300 K": [0.16, 0.17, 0.25, null], "600 K": [0.17, 0.19, 0.25, null], "900 K": [0.19, 0.2, 0.26, null]}, "seebeck_mass_in_electron_masses": {"300 K": [0.15, 0.15, 0.19, null], "600 K": [0.15, 0.16, 0.19, null], "900 K": [0.16, 0.17, 0.2, null]}, "highest_power_factor_over_relaxation_time_1e10_W_per_m_K2_s": {"300 K": 1.5, "600 K": 4.1, "900 K": 7.5}, "doping_at_that_power_factor_per_cm3": {"300 K": 5e+18, "600 K": 2e+19, "900 K": 3e+19}, "seebeck_coefficient_at_that_power_factor_microvolt_per_K": {"300 K": -133, "600 K": -133, "900 K": -133}, "gap_of_these_bands_eV": 1.15}, "structure": {"cell": {"a": 5.839, "c": 11.551}, "sites": [["Mg", "2a", 0, 0, 0], ["Hg", "4d", 0, 0.5, 0.25], ["Cd", "2b", 0, 0, 0.5], ["S", "8i", 0.2431, 0.2431, 0.12]], "relaxed_in": "r²SCAN+rVV10", "starting_structure": "a calculated one from the Alexandria database"}, "ground_state": {"method": "r²SCAN+rVV10", "program": "dft", "energy_above_hull_meV_per_atom": 42, "magnetic_order": "none"}, "notes_on_the_results": {"notes": ["The bands have a gap of 1.15 eV, against a gap of 1.16 eV without spin–orbit coupling.", "Within 0.3 eV of their bottom, the conduction bands have minima at Γ (one valley).", "The undoped values hang on the gap, and the coefficient above all on the assumption that electrons and holes have the same relaxation time. At 600 and 900 K they hold only for a perfect crystal, since a real one's defects can outnumber so few carriers. At 600 K the coefficient can be tens of μV/K off, since the sums count no state over 18 kT from the Fermi level. At 300 K the gap is too wide for the sums to give them.", "A null Seebeck coefficient at one doping is where the Fermi level would lie over 0.5 eV beyond the gap, which wasn't calculated."], "on_the_method": {"known_error": "In our only tests with gaps over 1 eV in r²SCAN, on three oxides and TiCoSb, whose gaps reach 2.2 eV, it fell short of all 14 measured coefficients, typically by a third."}}, "run_times": {"this_property": ["r²SCAN single point, 2 runs (8 atoms): 8 s (75 k-points) and 10 s (200 k-points) on 4 vCPUs (AMD EPYC).", "r²SCAN single point with band energies, 2 runs (8 atoms, 75 k-points): 8 s (bands at 3 k-points) and 15 s (bands at 49 k-points) on 4 vCPUs (AMD EPYC).", "r²SCAN+SOC single point with band energies, 3 runs (8 atoms, 75 k-points): from 10 s (bands at 27 k-points) to 28 s (bands at 80 k-points) on 16 vCPUs (AMD EPYC), summing to 60 s.", "r²SCAN+SOC single point with band energies (8 atoms, 75 k-points, bands at 12 k-points): 24 s on 4 vCPUs (AMD EPYC).", "BoltzTraP2, band interpolation and Boltzmann transport (8 atoms, 14 bands, 161 irreducible k-points): 9 s on 4 vCPUs (AMD EPYC).", "BoltzTraP2, band interpolation and search for valleys (8 atoms, 14 bands, 161 irreducible k-points): 8 s on 4 vCPUs (Intel Xeon).", "Together these used 21 vCPU-minutes."]}}